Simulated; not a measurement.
{"formula": "K3Sb(NO3)3F3", "space_group": "Cmc2_1", "property": "band gap", "method": {"name": "HSE06, without phonons or spin–orbit coupling, but for the values that name the coupling", "program": "dft", "known_error": "In our tests on crystals other than halides to which it gave 4 to 6 eV, HSE06 missed 14 measured band gaps by 0.4 eV on average, nearly always too narrow, and 28 edges of absorption by as much, either way."}, "notes": ["The nitrate ion also absorbs light near 4.1 eV, by an excitation within the ion, which a band gap leaves out (in water at 303 nm: Holliman et al., 2017, Sci. Rep. 7, 11105).", "HSE06's band edges were sought on its k-mesh, at points where the ground state's bands lie at or near their edges, and where its own levels pointed to a narrower gap. So a place that symmetry doesn't fix is usually taken from those bands, and is only rough.", "The change that spin–orbit coupling makes to the gap is from HSE06 made self-consistent with it.", "Coordinates of k are in the reciprocal axes of the conventional cell."], "values": {"band_gap_eV": 5.29, "gap_type": "direct", "valence_top_at": "near k = (0, 0.44, 0.44)", "conduction_bottom_at": "near k = (0, 0.44, 0.44)", "least_direct_gap_eV": 5.29, "band_gap_with_spin_orbit_eV": 5.29, "least_direct_gap_with_spin_orbit_eV": 5.29}, "structure": {"cell": {"a": 11.363, "b": 13.875, "c": 7.232}, "sites": [["K", "4a", 0, 0.0998, 0], ["K", "8b", 0.2074, 0.323, 0.2771], ["Sb", "4a", 0, 0.3658, 0.8442], ["N", "4a", 0, 0.2008, 0.4794], ["N", "8b", 0.2375, 0.0533, 0.2589], ["O", "4a", 0, 0.2188, 0.3091], ["O", "8b", 0.0955, 0.1935, 0.5641], ["O", "8b", 0.1493, 0.0003, 0.2518], ["O", "8b", 0.18, 0.4686, 0.8707], ["O", "8b", 0.2465, 0.1258, 0.1593], ["F", "4a", 0, 0.4214, 0.0904], ["F", "8b", 0.1148, 0.2724, 0.9477]], "relaxed_in": "r²SCAN", "starting_structure": "a calculated one from the Materials Project"}, "ground_state": {"method": "r²SCAN", "program": "dft", "energy_above_hull_meV_per_atom": 52, "band_gap_eV": 3.79, "band_gap_with_spin_orbit_eV": 3.78, "magnetic_order": "none"}, "notes_on_the_results": {"notes": ["The valence bands are as high at the zone-boundary point k = (0, 1, 0.5), to within 0.01 eV.", "The conduction bands are as low at the zone-boundary point k = (0, 0, 0.5), to within 0.01 eV."]}, "run_times": {"this_property": ["HSE06 single point with band energies (38 atoms, 3×3×3 k-mesh, bands at 6 k-points): 56 s on 32 vCPUs (AMD EPYC).", "HSE06 single point with band energies (38 atoms, 8 k-points, bands at 2 k-points): 48 s on 16 vCPUs (AMD EPYC).", "HSE06+SOC single point with band energies (38 atoms, 8 k-points, bands at 2 k-points): 3.3 min on 32 vCPUs (AMD EPYC).", "Together these used 2.5 vCPU-hours."]}}